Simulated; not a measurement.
{"formula": "CaSO4", "space_group": "P6_222", "property": "second-order optical susceptibility", "method": {"name": "the symmetry of the structure as r²SCAN relaxed it, within 0.03 Å", "program": "dft", "known_error": "It is exact for that structure, but the relaxation can lose a weak distortion, and can't find one that the starting structure's symmetry forbids."}, "notes": ["It is zero at low frequency, since the point group allows only d₁₄ = −d₂₅, which Kleinman's symmetry forbids there. At higher frequencies d₁₄ needn't be zero.", "The remaining notes are on the crystal's structure and ground state.", "A real form can lie above another if it is made at high pressure or temperature. DFT can also misrank two forms, as r²SCAN puts rutile above anatase, and hcp Co above bcc.", "The gap in r²SCAN is typically 20 to 30% too narrow, by our tests."], "structure": {"cell": {"a": 6.987, "c": 6.28}, "sites": [["Ca", "3c", 0.5, 0, 0], ["S", "3d", 0.5, 0, 0.5], ["O", "12k", 0.1363, 0.4472, 0.3082]], "relaxed_in": "r²SCAN", "starting_structure": "a measured one from the Crystallography Open Database"}, "values": {"powder_d_pm_per_V": 0.0, "largest_d_with_pump_and_harmonic_polarised_alike_pm_per_V": 0.0}, "ground_state": {"method": "r²SCAN", "program": "dft", "energy_above_hull_meV_per_atom": 13, "magnetic_order": "none"}, "notes_on_the_results": {"notes": ["The remaining notes are on the crystal's structure and ground state.", "The crystal lies 13 meV per atom above another structure of this formula, a measured one (COD 9017811) in space group Cmcm."]}}